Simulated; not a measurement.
{"formula": "Sr2YRhO6", "space_group": "Fm-3m", "property": "magnetic ordering temperature, exchange couplings and magnons", "method": {"name": "r²SCAN linear response, with a classical Monte Carlo", "program": "The DFT code and UppASD 6.0.2"}, "notes": ["These values belong to the calculated collinear order, which may well not be the real one, and another order would have others.", "The spins are turned slightly, with all the electrons free to relax, and the energy is mapped on E = −Σ J e·e over pairs of unit vectors, so a positive J favours parallel spins.", "The Curie–Weiss temperature is much rougher than an ordering temperature, and can have the wrong sign where couplings compete.", "A coupling's neighbours are the number of such pairs that an atom of its first site has, on average.", "The remaining notes are on the crystal's structure and ground state.", "Without a U, r²SCAN can turn an insulating oxide or halide with moments into a metal.", "r²SCAN can give a metal moments that are too large, or that the real one lacks, and can choose the wrong order."], "caution": "Some of these results are doubtful; see the notes after them.", "values": {"curie_temperature_K": 226, "mean_field_temperature_K": 310, "curie_weiss_temperature_K": 310, "model_keeps_the_order": true, "magnon_bandwidth_meV": 127, "spin_wave_stiffness_meV_Å2": 322, "exchange_stiffness_pJ_per_m": 1.9, "mean_spins_with_what_they_induce_μB": {"Rh": 2.0}, "chief_couplings": [{"pair": "Rh–Rh", "distance_Å": 5.8, "neighbours": 12, "J_meV": 8.3}, {"pair": "Rh–Rh", "distance_Å": 8.2, "neighbours": 6, "J_meV": -2.5}, {"pair": "Rh–Rh", "distance_Å": 10.05, "neighbours": 24, "J_meV": -0.17}]}, "structure": {"cell": {"a": 8.205}, "sites": [["Sr", "8c", 0.25, 0.25, 0.25], ["Y", "4a", 0, 0, 0], ["Rh", "4b", 0.5, 0.5, 0.5], ["O", "24e", 0.2646, 0, 0]], "relaxed_in": "r²SCAN", "starting_structure": "a calculated one from the Alexandria database"}, "ground_state": {"method": "r²SCAN", "program": "dft", "energy_above_hull_meV_per_atom": 33, "magnetic_order": "ferromagnetic"}, "notes_on_the_results": {"notes": ["An oxide or a halide without a gap is often a false metal, whose couplings can be far from the real crystal's.", "In this calculation it is a metal. The moment on O (0.14 μB) counts as induced, and not as a spin. Induced moments are by Hirshfeld's partitioning.", "All of one atom's couplings add up to: Rh +80.2 meV. The model fades them out between 12 and 24 Å, and each sum is of the faded ones, though the chief couplings are given whole.", "In the model this order is stable against every small turn, so no spiral, canting or other order lies lower.", "The magnons are from linear spin-wave theory without anisotropy. The higher magnons would be broadened by the electrons' spin flips.", "The response is on a k-mesh of 729 points, with a smearing of 0.1 eV.", "A metal's distant couplings converge slowly. In our test on 142 metals of up to 16 atoms, by the force theorem, a k-mesh 1.5 times as fine, with the couplings faded out by 36 Å, changed the mean-field temperature by a median 1%. It changed those stiffnesses and magnon speeds that we would give as values by a median 3%, and one in ten by over 14%, and it reversed the order's stability against small turns in 9 of the metals.", "The remaining notes are on the crystal's structure and ground state.", "The crystal lies 33 meV per atom above another structure of this formula, one from Alexandria in space group P2_1/c.", "The Rh ions lie on a symmetry axis and, by a rough count from the net moment, may have their d level partly filled. Uniform strains that split it led to no clearly lower state, but no run started from a Jahn–Teller distortion that alternates from ion to ion. So r²SCAN could have missed a gap that needs such a distortion, or an order of the orbitals or charges.", "The ground state leaves out spin–orbit coupling, which is strong on Rh, and can change or remove the moments, and with them the order and any gap."]}, "run_times": {"this_property": ["r²SCAN single point (10 atoms, 5×5×5 k-mesh, spin-polarised, light settings): 7 s on 4 vCPUs (Intel Xeon).", "r²SCAN single point with exchange couplings (10 atoms, 9×9×9 k-mesh, spin-polarised): 3.4 min on 4 vCPUs (Intel Xeon).", "UppASD, classical Heisenberg Monte Carlo temperature scan with the model's ground state and spin waves (1 spin and 214 couplings per cell, supercells of some thousands of spins): 3.1 min on 2 vCPUs (AMD EPYC).", "Together these used 20 vCPU-minutes."]}}